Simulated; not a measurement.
{"formula": "La4GeSbN", "space_group": "Cmcm", "property": "electric field gradients and quadrupole couplings", "method": {"name": "r²SCAN+rVV10", "program": "dft", "known_error": "In our tests on 74 crystals, none a known magnet or with a U, 83 quadrupole couplings lay typically 10% from the measured ones, but small ones can be far off, and in four salts with nearly degenerate d orbitals Fe's Mössbauer splittings were mostly 1.6 to 3 times too large."}, "notes": ["The gradients are for atoms at rest. Vzz is the tensor's principal value of largest size. A coupling is the size of eQVzz/h, for the isotope's tabulated quadrupole moment Q (Stone, IAEA, INDC(NDS)-0833, 2021). A site's number counts its element's sites in the structure's order.", "Spin–orbit coupling is left out, which can move the gradients at and beside Sb. In our tests it moved some heavy elements' by next to nothing, and Bi's in Bi₂Se₃ by over half.", "The gradients are those of the magnetic state, whose order, uneven filling of the orbitals or slight distortion can give a site a gradient or an asymmetry that the structure's symmetry forbids. Where it makes a site's atoms differ, the largest is given. An NQR line leaves out the hyperfine field of that order, which would split it.", "The remaining notes are on the crystal's structure and ground state.", "r²SCAN+rVV10 can give a metal moments that are too large, or that the real one lacks, and can choose the wrong order."], "caution": "Some of these results are doubtful; see the notes after them.", "structure": {"cell": {"a": 6.864, "b": 16.77, "c": 6.889}, "sites": [["La", "4c", 0, 0.0759, 0.25], ["La", "4c", 0, 0.4177, 0.25], ["La", "8d", 0.25, 0.25, 0], ["Ge", "4c", 0, 0.8855, 0.25], ["Sb", "4c", 0, 0.6086, 0.25], ["N", "4c", 0, 0.2252, 0.25]], "relaxed_in": "r²SCAN+rVV10", "starting_structure": "a calculated one from the Alexandria database"}, "values": {"sites": {"La1": {"Vzz_1e21_V_per_m2": -16.8, "asymmetry": 0.09, "isotope": "139La", "quadrupole_coupling_size_MHz": 83.7, "highest_NQR_line_MHz": 17.9}, "La2": {"Vzz_1e21_V_per_m2": -2.14, "asymmetry": 0.15, "isotope": "139La", "quadrupole_coupling_size_MHz": 10.7, "highest_NQR_line_MHz": 2.28}, "La3": {"Vzz_1e21_V_per_m2": -30.8, "asymmetry": 0.29, "isotope": "139La", "quadrupole_coupling_size_MHz": 153, "highest_NQR_line_MHz": 32.6}, "Ge": {"Vzz_1e21_V_per_m2": -3.66, "asymmetry": 0.26, "isotope": "73Ge", "quadrupole_coupling_size_MHz": 17.3, "highest_NQR_line_MHz": 2.88}, "Sb": {"Vzz_1e21_V_per_m2": -6.29, "asymmetry": 0.62, "Vzz_axis": "along b (towards a neighbouring La)", "isotope": "121Sb", "quadrupole_coupling_size_MHz": 82.7, "highest_NQR_line_MHz": 23.3}, "N": {"Vzz_1e21_V_per_m2": 3.73, "asymmetry": 0.03, "isotope": "14N", "quadrupole_coupling_size_MHz": 1.84, "highest_NQR_line_MHz": 1.4}}}, "ground_state": {"method": "r²SCAN+rVV10", "program": "dft", "energy_above_hull_meV_per_atom": 76, "magnetic_order": "ferromagnetic"}, "notes_on_the_results": {"notes": ["By Löwdin's projections, Sb's p orbital along the axis of Vzz holds 1.29 electrons, and the two across it 1.28 each on average. These counts move charge from anions to cations, so they compare only between sites with like neighbours, and to about 0.03 electron. In our tests an imbalance of under 0.2 electron followed the gradient poorly.", "At La1, La2, La3, Ge and N, a coarser mesh of k-points may change the gradient by up to a quarter, or by 0.04 × 10²¹ V/m² where it is small.", "The remaining notes are on the crystal's structure and ground state.", "Started from a learned potential's guess instead, DFT relaxes the crystal into another form, with space group Cmcm and 28.53 Å³ per atom, which is 3 meV per atom lower."]}, "run_times": {"this_property": ["r²SCAN+rVV10 single point with electric field gradients, 2 runs (14 atoms, spin-polarised): 81 s (216 k-points) and 2.3 min (480 k-points) on 16 vCPUs (AMD EPYC).", "r²SCAN+rVV10 single point (14 atoms, 240 k-points, spin-polarised): 88 s on 16 vCPUs (AMD EPYC).", "Together these used 82 vCPU-minutes."]}}